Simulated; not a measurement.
{"material": "amorphous SiO₂/largely crystalline HfO₂ with an oxide layer of 50% Ho and 50% Lu", "family": "dipole layers between amorphous silica and largely crystalline hafnia", "design": {"dopant": "Lu", "codopant": "Ho", "share": 50}, "added_cations_1e14_per_cm2": {"Ho": 3.63, "Lu": 3.63}, "method": "Learned potentials made this structure. NEP89 quenched the two films, and PET-MAD relaxed them, and then, with every mass set to 25 u, melted the middle of the stack at 5000 K, held it at 3200 K for 4.5 ps, cooled it to 1400 K in 9 ps and then to 100 K, and relaxed it. r²SCAN in our DFT code at 500 eV (PAW, Γ point, dipole correction) then relaxed it for up to 12 steps, towards 0.12 eV/Å. Atoms tagged 0 stayed where the potentials put them, and those tagged 2 moved as one body. The undoped stacks' and crystalline oxides' values were calculated beforehand in our DFT code, with the same PAW files. A threshold shift is the vacuum step of a blank, which is the same stack with a layer of HfO₂, less this stack's. The learned potential is poor for open 4f shells, so it melted Y in place of Ho, and only the DFT relaxation tells the two apart. There Ho is trivalent, with its 4f electrons held in the core, so their levels are left out of the gap.", "check_against_measurements": "This method missed its check: for six elements, differences between mean shifts were 0.32 V off, where 0.25 was allowed and predicting no change gives 0.44. That supports a large change's direction, and not its size. The other quantities are unchecked. No measured shift was compared for Ho. No measured shift was compared for Lu.", "limits": "There is no silicon channel, gate metal or fixed charge, and the layer was put at the interface by hand. The potentials have no explicit long-range electrostatics. PET-MAD's energies favour large dipoles more than r²SCAN's do, so it probably exaggerates differences between layers. The slab's free faces can set its gap. The melt's height is fixed by an assumed volume for each oxide, which the added thickness mostly repeats.", "note": "This is one small glass. Its step scatters from glass to glass by 0.6 to 1.2 V, depending on the layer, so only the mean of many is a prediction. A state's shares are as our DFT code divides it among the atoms, and another division would give other shares.", "caution": "Some of these results are doubtful; see the notes after them.", "zero_of_the_shifts": "The blank only adds HfO₂ to HfO₂, which should shift nothing, yet its vacuum step lies 0.26 ± 0.05 V from that of the stack with no layer, for an unknown cause. So the zero of these shifts is unsure by about that much, and those from the blank were mostly more negative than the measured ones. This layer's mean shift is negative from the blank and positive from the stack with no layer, so the calculation doesn't show which way it moves a threshold.", "threshold_shift_of_all_cells_V": {"mean": -0.219, "standard_error": 0.072, "cells": 128, "mean_from_the_stack_with_no_layer": 0.046}, "r2SCAN": {"vacuum_step_hafnia_less_silica_eV": -0.019, "slab_gap_eV": 4.191, "highest_filled_state_shares": {"O": 0.95, "Si": 0.0, "Hf": 0.05, "Lu": 0.0, "Ho": 0.0}, "lowest_empty_state_shares": {"O": 0.59, "Si": 0.09, "Hf": 0.22, "Lu": 0.06, "Ho": 0.04}, "threshold_shift_V": -0.435, "largest_force_left_eV_per_angstrom": 0.11, "dopants": {"Ho": {"effective_coordination_number": 5.21, "oxygen_bond_angstrom": 2.235, "share_of_its_oxygens_on_Si": 0.4, "share_of_its_oxygens_on_Hf": 0.65}, "Lu": {"effective_coordination_number": 5.43, "oxygen_bond_angstrom": 2.201, "share_of_its_oxygens_on_Si": 0.37, "share_of_its_oxygens_on_Hf": 0.68}}, "Si_O_Si_bridges": 40, "oxygens_on_one_Si": 16, "O_O_bonds": 0}, "structure_from_the_learned_potentials": {"cell_angstrom": [10.5, 10.5, 29.0], "elements": "O O Si Si Si O O O Si O O Si O O Si O Si O Si Si O O O O O Si O Si O O O O Si O Si Si O O Si O O O O Si O O O O O O Si O O Si O O O O O O Si O Si O Si Si O O O Si Si O O O O O O O Hf O O Hf O Hf O Hf Hf O Hf O Hf Hf O O Hf O O O Hf O O O O O O Hf O O Hf O O Hf O O Hf O Hf O Hf O Hf Hf Hf O Hf O Hf O O O Hf O O O O O O O O O Hf O O Hf Lu O Ho O O O O O O Ho O Lu O O Ho O Ho Lu O Lu", "tags": "11100011100110011011101000011110000000100010011110101111001111101011100022111121112122111221121122212221122111211111211112212211121212112211111211111111111111111111", "positions_angstrom": [[9.09, 9.268, 13.038], [9.56, 0.352, 10.895], [0.465, 6.082, 10.786], [5.177, 0.056, 6.799], [10.236, 8.836, 7.185], [8.065, 0.122, 8.498], [5.303, 9.492, 10.939], [3.111, 8.189, 11.78], [9.657, 0.169, 12.55], [1.141, 4.42, 7.579], [4.697, 5.555, 5.619], [9.488, 3.681, 11.689], [9.214, 4.236, 13.212], [2.021, 5.082, 5.214], [1.091, 3.98, 6.012], [1.538, 6.074, 12.002], [5.274, 9.729, 16.184], [6.965, 6.523, 6.762], [9.009, 9.938, 9.643], [4.642, 4.1, 9.184], [1.117, 6.373, 9.348], [5.476, 10.496, 8.362], [8.16, 6.64, 9.205], [4.266, 1.364, 6.4], [8.49, 2.088, 6.77], [3.159, 6.142, 5.744], [2.283, 10.496, 5.429], [5.24, 0.256, 9.939], [10.206, 4.66, 10.655], [0.117, 2.62, 12.302], [3.258, 4.937, 9.395], [9.384, 10.019, 6.389], [2.674, 8.983, 5.942], [4.204, 9.258, 6.52], [2.622, 1.268, 6.412], [8.585, 3.684, 6.426], [8.774, 4.814, 7.606], [2.877, 6.382, 7.332], [2.87, 1.702, 9.256], [6.706, 0.15, 6.193], [2.934, 7.616, 5.06], [1.292, 8.655, 6.774], [3.405, 0.105, 12.739], [8.154, 0.487, 6.92], [1.854, 2.555, 5.834], [8.049, 8.881, 10.382], [4.064, 2.66, 8.722], [6.432, 8.669, 16.623], [5.515, 3.937, 10.559], [9.471, 7.399, 6.992], [9.623, 2.8, 14.001], [7.084, 4.106, 5.835], [7.284, 6.679, 11.754], [6.483, 2.844, 11.351], [3.639, 0.567, 10.109], [3.889, 8.928, 15.849], [10.009, 3.853, 5.579], [5.543, 4.683, 7.982], [5.113, 8.666, 13.388], [9.824, 7.147, 11.267], [8.238, 7.309, 10.673], [4.08, 5.975, 12.961], [4.276, 9.293, 12.191], [2.164, 1.002, 7.972], [2.779, 6.896, 12.713], [2.068, 5.464, 8.395], [8.081, 3.14, 11.09], [1.954, 2.368, 10.389], [6.128, 2.9, 12.959], [8.352, 6.4, 7.625], [6.032, 5.204, 6.509], [10.206, 9.215, 8.766], [9.211, 3.255, 22.295], [1.705, 10.116, 21.676], [9.884, 1.722, 20.46], [7.001, 6.786, 18.806], [5.655, 9.193, 19.437], [1.629, 7.116, 17.611], [3.148, 8.516, 22.125], [8.56, 2.97, 15.261], [6.912, 4.407, 17.345], [0.355, 8.761, 17.495], [9.79, 8.6, 23.94], [5.774, 3.66, 21.24], [1.736, 1.521, 23.601], [2.917, 1.479, 21.938], [2.033, 1.689, 12.268], [4.824, 5.622, 21.117], [2.223, 2.827, 16.006], [3.965, 3.298, 22.091], [8.522, 1.337, 22.09], [0.397, 0.031, 20.014], [0.212, 8.277, 19.647], [6.646, 4.672, 22.835], [5.773, 10.472, 21.04], [7.541, 1.492, 17.043], [9.602, 6.95, 22.054], [7.048, 7.662, 23.866], [5.773, 6.536, 22.914], [4.968, 0.196, 17.458], [9.716, 10.091, 21.8], [1.341, 3.472, 21.801], [1.817, 8.567, 23.755], [6.529, 2.003, 21.985], [3.185, 7.784, 20.18], [0.462, 6.842, 23.515], [1.559, 6.731, 21.816], [1.83, 1.645, 19.985], [5.275, 7.239, 19.765], [2.237, 4.814, 19.935], [1.728, 4.947, 23.824], [4.903, 4.264, 17.4], [1.049, 2.964, 17.646], [5.88, 0.195, 15.021], [6.803, 1.922, 15.115], [7.312, 6.761, 21.383], [8.556, 5.159, 22.056], [8.198, 8.903, 20.254], [0.568, 3.406, 19.681], [5.436, 3.477, 19.227], [1.564, 6.667, 19.616], [2.859, 5.092, 22.116], [0.348, 3.304, 23.495], [7.167, 1.07, 19.731], [8.218, 8.459, 22.461], [9.732, 1.339, 23.783], [3.333, 0.897, 18.39], [10.178, 5.495, 19.927], [3.56, 2.733, 17.626], [7.215, 10.252, 22.459], [7.406, 2.946, 18.756], [9.752, 5.13, 23.836], [8.876, 1.343, 13.465], [5.232, 8.307, 21.678], [3.211, 4.623, 15.826], [4.465, 6.185, 18.043], [3.778, 6.683, 23.176], [4.144, 10.44, 22.363], [2.452, 0.872, 16.111], [7.658, 4.156, 20.43], [8.813, 7.157, 19.624], [4.261, 1.092, 20.174], [0.419, 2.56, 14.982], [0.524, 10.189, 23.389], [9.739, 1.963, 16.894], [2.836, 2.814, 13.673], [9.951, 7.612, 13.922], [0.39, 8.958, 15.516], [0.778, 0.219, 12.957], [5.475, 5.983, 15.347], [9.791, 0.012, 18.099], [1.814, 9.999, 18.477], [9.085, 7.722, 17.648], [3.378, 6.814, 16.161], [6.164, 1.425, 10.598], [4.498, 4.15, 13.984], [2.11, 7.429, 14.126], [8.143, 6.95, 14.736], [2.261, 9.82, 14.636], [9.324, 3.278, 18.47], [7.456, 9.927, 18.301], [7.211, 6.57, 16.643], [5.354, 3.075, 15.635], [6.295, 7.013, 13.556]]}, "structure_after_r2SCAN": {"cell_angstrom": [10.5, 10.5, 29.0], "elements": "O O Si Si Si O O O Si O O Si O O Si O Si O Si Si O O O O O Si O Si O O O O Si O Si Si O O Si O O O O Si O O O O O O Si O O Si O O O O O O Si O Si O Si Si O O O Si Si O O O O O O O Hf O O Hf O Hf O Hf Hf O Hf O Hf Hf O O Hf O O O Hf O O O O O O Hf O O Hf O O Hf O O Hf O Hf O Hf O Hf Hf Hf O Hf O Hf O O O Hf O O O O O O O O O Hf O O Hf Lu O Ho O O O O O O Ho O Lu O O Ho O Ho Lu O Lu", "tags": "11100011100110011011101000011110000000100010011110101111001111101011100022111121112122111221121122212221122111211111211112212211121212112211111211111111111111111111", "positions_angstrom": [[8.854, 9.057, 12.928], [9.486, 0.235, 10.877], [0.31, 5.905, 10.685], [5.177, 0.056, 6.799], [10.236, 8.836, 7.185], [8.065, 0.122, 8.498], [4.997, 9.283, 10.736], [2.856, 7.875, 11.552], [9.452, -0.035, 12.513], [1.141, 4.42, 7.579], [4.697, 5.555, 5.619], [9.346, 3.522, 11.568], [9.036, 4.073, 13.092], [2.021, 5.082, 5.214], [1.091, 3.98, 6.012], [1.376, 5.714, 11.872], [4.999, 9.381, 15.942], [6.965, 6.523, 6.762], [8.959, 9.87, 9.614], [4.593, 4.11, 9.151], [1.013, 6.312, 9.297], [5.476, 10.496, 8.362], [8.118, 6.586, 9.181], [4.266, 1.364, 6.4], [8.49, 2.088, 6.77], [3.159, 6.142, 5.744], [2.283, 10.496, 5.429], [5.132, 0.162, 9.926], [9.995, 4.526, 10.508], [-0.09, 2.425, 12.165], [3.258, 5.01, 9.422], [9.384, 10.019, 6.389], [2.674, 8.983, 5.942], [4.204, 9.258, 6.52], [2.622, 1.268, 6.412], [8.585, 3.684, 6.426], [8.774, 4.814, 7.606], [2.877, 6.382, 7.332], [2.789, 1.785, 9.234], [6.706, 0.15, 6.193], [2.934, 7.616, 5.06], [1.292, 8.655, 6.774], [3.082, -0.216, 12.53], [8.154, 0.487, 6.92], [1.854, 2.555, 5.834], [7.954, 8.812, 10.294], [3.901, 2.762, 8.592], [6.151, 8.3, 16.349], [5.418, 3.762, 10.507], [9.471, 7.399, 6.992], [9.335, 2.615, 13.886], [7.084, 4.106, 5.835], [7.159, 6.59, 11.651], [6.377, 2.671, 11.296], [3.614, 0.729, 10.13], [3.621, 8.564, 15.63], [10.009, 3.853, 5.579], [5.543, 4.683, 7.982], [4.812, 8.395, 13.175], [9.725, 7.016, 11.228], [8.149, 7.253, 10.635], [3.939, 5.684, 12.684], [3.976, 9.013, 11.981], [2.164, 1.002, 7.972], [2.608, 6.583, 12.524], [2.068, 5.464, 8.395], [7.938, 2.998, 10.975], [1.77, 2.361, 10.312], [5.985, 2.716, 12.881], [8.352, 6.4, 7.625], [6.032, 5.204, 6.509], [10.206, 9.215, 8.766], [8.841, 2.794, 22.019], [1.335, 9.655, 21.4], [9.556, 1.262, 20.212], [6.678, 6.367, 18.54], [5.336, 8.752, 19.17], [1.308, 6.69, 17.331], [2.778, 8.055, 21.849], [8.253, 2.74, 15.12], [6.592, 4.002, 17.125], [0.037, 8.332, 17.234], [9.42, 8.139, 23.664], [5.404, 3.191, 20.985], [1.366, 1.06, 23.325], [2.547, 1.019, 21.662], [1.8, 1.449, 12.12], [4.469, 5.164, 20.844], [1.962, 2.471, 15.793], [3.595, 2.837, 21.815], [8.153, 0.876, 21.815], [0.039, -0.42, 19.749], [-0.114, 7.833, 19.367], [6.277, 4.211, 22.56], [5.405, 10.026, 20.781], [7.268, 1.083, 16.8], [9.232, 6.489, 21.778], [6.679, 7.202, 23.59], [5.403, 6.075, 22.639], [4.683, -0.177, 17.235], [9.346, 9.63, 21.524], [0.971, 3.011, 21.526], [1.447, 8.107, 23.479], [6.154, 1.539, 21.734], [2.832, 7.341, 19.911], [0.092, 6.381, 23.239], [1.189, 6.27, 21.54], [1.493, 1.183, 19.715], [4.965, 6.805, 19.528], [1.908, 4.371, 19.67], [1.358, 4.486, 23.548], [4.583, 3.866, 17.215], [0.762, 2.504, 17.438], [5.607, -0.124, 14.798], [6.523, 1.611, 14.931], [6.93, 6.321, 21.098], [8.186, 4.698, 21.78], [7.868, 8.457, 19.957], [0.241, 2.962, 19.436], [5.118, 3.0, 18.973], [1.23, 6.218, 19.344], [2.49, 4.631, 21.84], [-0.022, 2.843, 23.22], [6.864, 0.632, 19.496], [7.848, 7.998, 22.185], [9.362, 0.878, 23.507], [2.991, 0.482, 18.127], [9.857, 5.06, 19.627], [3.244, 2.336, 17.402], [6.846, 9.792, 22.183], [7.091, 2.508, 18.504], [9.382, 4.669, 23.56], [8.616, 1.147, 13.34], [4.863, 7.846, 21.402], [2.923, 4.292, 15.628], [4.143, 5.787, 17.815], [3.408, 6.222, 22.9], [3.774, 9.979, 22.087], [2.154, 0.504, 15.849], [7.307, 3.709, 20.167], [8.494, 6.717, 19.346], [3.92, 0.66, 19.909], [0.135, 2.33, 14.821], [0.154, 9.728, 23.113], [9.467, 1.544, 16.665], [2.615, 2.511, 13.512], [9.627, 7.31, 13.734], [0.137, 8.563, 15.26], [0.541, 0.032, 12.952], [5.191, 5.618, 15.107], [9.453, -0.429, 17.836], [1.483, 9.567, 18.18], [8.778, 7.271, 17.368], [3.075, 6.466, 15.988], [6.137, 1.2, 10.646], [4.268, 3.89, 13.845], [1.968, 7.08, 13.947], [7.852, 6.646, 14.529], [2.005, 9.435, 14.419], [9.014, 2.831, 18.24], [7.128, 9.513, 18.063], [6.921, 6.164, 16.413], [5.022, 2.69, 15.454], [5.998, 6.747, 13.376]]}, "notes_on_the_results": {"known_limit": "Where our DFT code holds a lanthanide's 4f shell in the core, it uses pslibrary's PAW files with an added f projector. That projector was set by agreement with VASP, so a repeat in VASP isn't wholly independent. "}, "run_times": ["melt and quench of 2 cells with the learned potential PET-MAD, 64 runs (164 atoms): 3,390 to 8,119 s each on 4 vCPUs (AMD EPYC).", "r²SCAN relaxation in our DFT code, 128 runs (164 atoms): 139 to 1,400 s each on 16 vCPUs (AMD EPYC, Intel Xeon).", "HSE06 single point in our DFT code, 4 runs (164 atoms): 642 to 1,086 s each on 16 vCPUs (AMD EPYC, Intel Xeon)."]}